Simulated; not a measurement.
{"formula": "BaAgSF", "space_group": "P4/nmm", "property": "point defect", "of": {"defect": "S vacancy"}, "method": {"name": "DD-RSH-CAM supercell at one k-point, with the atoms held where r²SCAN left them after a search in PBEsol, and corrected for its size", "program": "VASP 6.6.1, with our DFT code for the band gap and the permittivities, and pydefect 0.10.1 for the correction", "known_error": "Seven anion vacancies' levels were 0.2 eV from measured ones on average."}, "notes": ["Charges from +2 to 0 were calculated, in a supercell of 48 atoms whose images lie 9.5 Å apart. There, at one mean-value k-point, away from Γ, VASP relaxed six defect structures with PBEsol, and then, with r²SCAN, the best at each charge that the defect held. A relaxation stops, often at its first step in the second functional, once it is predicted to gain under 4 meV more in the first or 8 meV in the second, and that gain is counted. One that runs out of steps may have up to 50 meV left. The size correction (after Kumagai and Oba) uses a static permittivity of 12.3 to 17.7 by axis.", "The remaining notes are on the crystal's structure and ground state.", "r²SCAN puts Cu's and Ag's filled d levels too high, so such a compound's gap is typically 0.6 to 1.1 eV too narrow, and can close."], "caution": "Some of these results are doubtful; see the notes after them.", "values": {"host_band_gap_eV": 3.36, "stable_charges": [2, 1, 0], "further_charges_may_be_stable": true, "transition_levels": [{"charges": "+2/+1", "above_valence_band_eV": 1.5, "below_conduction_band_eV": 1.86}, {"charges": "+1/0", "above_valence_band_eV": 1.51, "below_conduction_band_eV": 1.85}]}, "structure": {"origin_choice": 2, "cell": {"a": 4.245, "c": 9.37}, "sites": [["Ag", "2a", 0.75, 0.25, 0], ["Ba", "2c", 0.25, 0.25, 0.3339], ["S", "2c", 0.25, 0.25, 0.8239], ["F", "2b", 0.75, 0.25, 0.5]], "relaxed_in": "r²SCAN", "starting_structure": "a calculated one from the Materials Project"}, "ground_state": {"method": "r²SCAN", "program": "our DFT code", "energy_above_hull_meV_per_atom": 0, "magnetic_order": "none"}, "notes_on_the_results": {"notes": ["VASP then ran DD-RSH-CAM on three of the defect's structures and on the perfect cell, with the atoms held. Those are the states that were stable in r²SCAN or might become so, and the hybrid hasn't tested any other charge. The valence-band top is the perfect cell's highest level, moved by r²SCAN's step from its k-point to the true top, and the gap of 3.4 eV is DD-RSH-CAM's by our DFT code. DD-RSH-CAM's share of exact exchange falls from 100% at short range to 21% at long range, which is the inverse of the crystal's electronic permittivity, and is half way between at 0.4 Å.", "As the Fermi level rises through the gap, the defect's charge goes from +2 to +1, then 0. (+2/+1) lies 1.50 eV above the valence-band top and 1.86 eV below the conduction-band bottom. (+1/0) lies 1.51 eV above the valence-band top and 1.85 eV below the conduction-band bottom. No negative state was found to be stable in the gap.", "Counting from the valence-band top, the study from r²SCAN's energies, in HSE06's gap of 2.5 eV, has (+2/0) at 0.87 eV. That puts (+2/0) 1.65 eV below HSE06's conduction-band bottom.", "At a charge of +2, its 4 nearest Ag (at first 2.69 Å away) move about 0.25 Å outwards. At a charge of +1, with one unpaired electron and 76% of the atoms' spin on four Ag and four S, its 4 nearest Ag (at first 2.69 Å away) move about 0.1 Å inwards. At a charge of 0, its 4 nearest Ag (at first 2.69 Å away) move about 0.25 Å inwards.", "No run was made at a negative charge, since the search stops where PBEsol shows no level of the defect's own for more electrons, so such a state isn't ruled out.", "The charge +1 is stable by only 0.01 eV, which is within this method's error, so it may not be stable at all. In our tests on seven alkali halides, DD-RSH-CAM's gap was within 0.45 eV of the measured one in five, and 0.8 and 1.3 eV too wide in the two fluorides. So this gap may be too wide, and levels may lie nearer one edge or both than is given."]}, "run_times": {"this_property": ["Our DFT code, r²SCAN DFPT permittivity and Born charges with their ground state (8 atoms, 100 k-points, further k-points of its own for the field's response): 61 s on 4 vCPUs (AMD EPYC).", "Our DFT code, RPA@r²SCAN dielectric matrix at one q-point with its ground state (8 atoms, 4 k-points, 704 empty bands, 150 eV screening cutoff): 6 s on 16 vCPUs (AMD EPYC).", "Our DFT code, DD-RSH-CAM single point (8 atoms, 64 k-points): 15 s on 16 vCPUs (AMD EPYC).", "Our DFT code, r²SCAN single point (8 atoms, 64 k-points): 4 s on 4 vCPUs (Intel Xeon 6975P-C).", "Our DFT code, HSE06 single point (8 atoms, 64 k-points): 10 s on 16 vCPUs (AMD EPYC).", "Our DFT code, r²SCAN single point with band energies (8 atoms, 147 k-points, bands at 4 k-points): 12 s on 4 vCPUs (Intel Xeon Platinum 8259CL).", "Our DFT code, r²SCAN DFPT Γ-point phonons, permittivity and Born charges with their ground state (8 atoms, 100 k-points, further k-points of its own for the field's response): 27 s on 16 vCPUs (AMD EPYC).", "pydefect, finite-size charge corrections, 8 runs: 2 to 4 s each on 4 vCPUs, summing to 26 s.", "Its runs, timed or not, include those on the perfect crystal, and the semilocal search for the defect's structures."]}}